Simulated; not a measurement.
{"formula": "BaBiO3", "space_group": "P2_1/c", "property": "surface energy and band edges", "of": {"face": "(1 0 -1)", "termination": "half a plane of O, with O at 0.16 Å beneath it as cut"}, "method": {"name": "r²SCAN on a slab", "program": "dft"}, "notes": ["The cut leaves half of one plane on each side, and a face that ends in a whole plane can have very different values.", "The slab is bare and stoichiometric. A learned potential (PET-OMat) chose its cut and starting positions, from which r²SCAN relaxed it.", "The values leave out spin–orbit coupling."], "caution": "Some of these results are doubtful; see the notes after them.", "structure": {"cell": {"a": 6.2, "b": 6.154, "c": 10.645, "beta": 125.31}, "sites": [["Ba", "4e", 0.243, 0.0103, 0.7491], ["Bi", "2a", 0, 0, 0], ["Bi", "2d", 0.5, 0, 0.5], ["O", "4e", 0.1871, 0.2455, 0.461], ["O", "4e", 0.2127, 0.7295, 0.4616], ["O", "4e", 0.3103, 0.0071, 0.2395]], "relaxed_in": "r²SCAN", "starting_structure": "a measured one from the Crystallography Open Database", "slab": {"atoms": 40, "thickness_A": 12.4, "surface_cell": {"a": 6.15, "b": 8.69, "gamma": 90.0}}}, "values": {"surface_energy_J_per_m2": null, "ionisation_energy_eV": null, "electron_affinity_eV": null}, "ground_state": {"method": "r²SCAN", "program": "dft", "energy_above_hull_meV_per_atom": 0, "magnetic_order": "none"}, "notes_on_the_results": {"notes": ["More than 3.5 Å below the face, neighbouring atoms move 0.6 Å against each other as the slab relaxes, so it may no longer be a piece of this crystal. So its figures are unreliable, and none is given as a value.", "The cut breaks 15.0 Ba–O (2.70 to 3.27 Å) and 7.5 Bi–O (2.30 Å) bonds per nm², besides 7.5 Ba–O (3.47 to 3.50 Å) contacts, for the two new faces together.", "The remaining notes are on the crystal's structure and ground state.", "In r²SCAN, a gap as narrow as this crystal's is often half the real one, or less."], "on_the_method": {"known_error": "None applies, since it gives no value."}}, "run_times": {"this_property": ["The learned potential PET-OMat, first guess at the structure, which DFT may not use (20 atoms): 18 s on 4 vCPUs (AMD EPYC).", "The learned potential PET-OMat, screening and relaxations of candidate slabs, 3 runs (at most 128 atoms): from 69 s (1 face) to 12 min (14 faces) on 16 vCPUs, summing to 15 min.", "r²SCAN relaxation in a fixed cell, 8 runs (cell with vacuum): from 60 s (40 atoms, 16 k-points, 8 steps) to 3.6 min (60 atoms, 36 k-points, 7 steps) on 16 vCPUs, summing to 14 min.", "r²SCAN single point, 14 runs: from 9 s (20 atoms, 100 k-points) to 3.3 min (60 atoms, 81 k-points, cell with vacuum) on 16 vCPUs (AMD EPYC), summing to 15 min.", "r²SCAN single point (40 atoms, 6 k-points, cell with vacuum): 40 s on 4 vCPUs (AMD EPYC).", "r²SCAN single point with band energies, 2 runs (cell with vacuum): 1.9 min (60 atoms, 20 k-points, bands at 16 k-points) and 2.8 min (120 atoms, 12 k-points, bands at 17 k-points) on 16 vCPUs.", "r²SCAN single point with band energies, 2 runs (20 atoms, bands at 1 k-point): 16 s (48 k-points) and 21 s (75 k-points) on 4 vCPUs (AMD EPYC).", "HSE06 single point with band energies (20 atoms, 48 k-points, bands at 7 k-points): 49 s on 16 vCPUs (AMD EPYC).", "HSE06 single point (80 atoms, 4 k-points, cell with vacuum): 2.6 h on 32 vCPUs (AMD EPYC).", "HSE06 single point, 2 runs (40 atoms, cell with vacuum): 23 min (6 k-points) and 36 min (16 k-points) on 16 vCPUs (AMD EPYC).", "Together these used 111 vCPU-hours.", "These runs were for 4 cuts of its faces together."]}}